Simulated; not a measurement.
{"material": "amorphous Si₃₅H₂₉C₂₄N₁₂ at 2.510 g/cm³", "family": "covalent amorphous films", "design": {"base": "Si", "second": "H", "second_percent": 29, "third": "C", "third_percent": 24, "fourth": "N", "fourth_percent": 12, "packing": 103}, "nominal_atomic_percent": {"C": 24.0, "H": 29.0, "N": 12.0, "Si": 35.0}, "method": "One cell of this glass, which learned potentials quenched from the melt and DFT then relaxed. One cell's values scatter about the glass's. Springs hindered gas molecules from forming while it was hot, and where there is Si they also hinder any O from bonding to C or H. The density is an input. So fast a quench leaves far more dangling bonds than a real film has, and the composition may really crystallise or unmix. VASP then calculated the cells in r²SCAN+rVV10 at one k-point, without spin. A cell counts as relaxed if no force is over 0.15 eV/Å. A learned potential proposes how the ions follow a strain or a field, and directions in which it slides are pinned. That can leave one cell's modulus a fifth too high. The moduli are Voigt's averages, an upper bound. Neighbours are counted within 0.4 Å of the sum of their covalent radii but not across four-membered rings, and their means are over the atoms other than hydrogen. The mean bond length averages each kind of bond's median, and leaves out bonds to hydrogen. The formation energy is from the elements' crystals and molecules, whose runs had their own cutoff and k-meshes, with no correction. The electrons' responses are plain r²SCAN's. The spectrum is of independent electrons on a finer mesh, with the empty bands raised by HSE06's shift. The index is at 633 nm, from ε∞ in a finite field, with that spectrum's dispersion. A defect's absorption can pull a cell's index below √ε∞.", "check_against_measurements": {"summary": "Against measurements on deposited films, at their measured densities, this method's mean error, and its root-mean-square error in a change, were: Young's modulus 15% high and 31% (9 cases, and 4 with no value); index 31% high and 76% (10 cases, and 7 with no value); dielectric constant κ 4% low and 23% (13 cases, and 1 with no value). Over amorphous materials of all sorts, they were 1% high and 2% for 50 bond lengths, and 1% high and 13% for 53 coordination numbers. The index did no better than predicting no change. No formation energy or thermal conductivity was compared.", "properties": {"Young's modulus": {"bar": "missed, with an error in a change of 31%, against a bar of 22% and 143% for predicting no change", "least_change_taken_as_resolved": "37%"}, "dielectric constant κ": {"bar": "missed, with an error in a change of 23%, against a bar of 15% and 40% for predicting no change", "least_change_taken_as_resolved": "27%"}, "mean bond length": {"bar": "missed, with an error in a change of 2.7% among films, against a bar of 2% and 22% for predicting no change", "least_change_taken_as_resolved": "4%"}, "mean coordination number": {"bar": "missed, with an error in a change of 13% (15% among films), against a bar of 10% and 69% for predicting no change", "least_change_taken_as_resolved": "17%"}}, "failed": {"refractive index": "an error in a change of 76%, against a bar of 3.5% and 18% for predicting no change"}}, "atoms_in_the_cell": {"C": 31, "H": 37, "N": 15, "Si": 45}, "density_g_per_cm3": 2.51, "youngs_modulus_gpa": 192.928, "mean_coordination": 3.857, "mean_bond_length_angstrom": 1.856, "formation_energy_ev_per_atom": -0.215, "pressure_gpa": 0.818, "static_dielectric_constant": 7.91, "refractive_index": 2.305, "bulk_modulus_gpa": 108.854, "shear_modulus_gpa": 80.079, "electronic_dielectric_constant": 5.019, "hse06_gap_between_levels_at_gamma_ev": 2.375, "failures": [], "structure_from_the_learned_potential": {"cubic_cell_side_angstrom": 10.761, "positions_angstrom": {"C": [[8.388, 7.343, 10.372], [10.365, 6.47, 6.549], [2.018, 3.086, 1.473], [3.13, 6.265, 9.866], [5.788, 6.81, 0.422], [7.079, 10.514, 4.515], [1.424, 0.423, 0.095], [5.694, 4.093, 5.328], [9.479, 4.652, 8.926], [7.759, 8.75, 2.549], [4.224, 0.639, 5.785], [7.299, 1.686, 9.969], [3.622, 8.991, 10.472], [7.614, 4.316, 0.591], [9.303, 10.292, 10.391], [0.781, 8.144, 10.27], [9.23, 1.354, 5.481], [7.407, 0.964, 1.7], [10.699, 7.577, 3.527], [5.558, 2.247, 8.091], [4.553, 1.235, 0.547], [10.206, 4.861, 1.574], [1.285, 0.84, 5.479], [2.516, 0.723, 3.073], [3.669, 9.919, 5.466], [1.978, 9.932, 8.039], [2.641, 1.98, 8.372], [10.192, 10.715, 2.6], [0.041, 2.741, 3.672], [5.218, 4.68, 2.409], [0.543, 3.529, 6.568]], "H": [[1.517, 4.4, 8.86], [2.941, 8.572, 3.269], [6.671, 1.838, 5.839], [7.921, 7.507, 7.425], [1.592, 7.413, 7.741], [10.51, 9.675, 2.594], [5.541, 3.253, 7.687], [5.765, 3.171, 5.908], [3.532, 5.738, 5.001], [1.504, 6.386, 1.447], [3.454, 7.138, 1.721], [6.978, 5.0, 7.497], [4.283, 7.198, 5.96], [2.023, 7.194, 5.484], [7.98, 6.136, 2.539], [5.175, 5.677, 2.863], [0.633, 3.464, 10.319], [5.997, 8.754, 6.609], [7.023, 6.41, 5.635], [8.41, 6.763, 4.429], [4.187, 4.322, 2.419], [7.81, 7.702, 9.491], [3.046, 7.003, 9.046], [5.953, 6.938, 10.097], [0.57, 8.409, 3.223], [0.967, 8.961, 5.742], [2.518, 3.461, 2.373], [2.326, 3.738, 0.655], [1.799, 9.088, 1.755], [3.091, 2.346, 9.313], [5.22, 6.047, 8.333], [9.181, 3.595, 9.016], [6.934, 5.591, 9.106], [8.164, 2.605, 7.5], [9.705, 0.846, 4.636], [0.346, 6.577, 7.346], [5.603, 7.986, 4.157]], "N": [[5.469, 1.985, 3.487], [7.965, 0.012, 7.617], [2.855, 3.303, 4.899], [5.022, 10.107, 2.74], [0.982, 5.31, 4.101], [8.703, 4.25, 5.813], [4.668, 10.612, 8.715], [9.05, 8.982, 5.528], [7.892, 3.614, 3.351], [10.626, 0.999, 8.162], [3.471, 4.52, 7.384], [4.995, 4.087, 10.135], [9.846, 2.194, 0.878], [9.97, 8.838, 8.225], [6.447, 9.563, 0.006]], "Si": [[9.224, 7.908, 6.868], [1.919, 9.387, 0.328], [8.937, 8.034, 3.948], [9.426, 10.585, 8.528], [6.116, 3.581, 3.59], [10.701, 4.739, 10.381], [2.706, 1.361, 1.252], [0.699, 6.735, 5.049], [2.915, 1.582, 4.797], [0.015, 1.687, 6.526], [8.132, 5.468, 9.914], [7.125, 5.003, 6.048], [7.304, 1.612, 8.142], [1.425, 6.418, 10.509], [8.252, 10.61, 2.856], [10.414, 0.554, 0.778], [8.271, 10.555, 5.871], [2.015, 3.612, 7.728], [9.75, 8.504, 10.112], [4.22, 5.109, 8.887], [7.573, 0.084, 0.07], [1.904, 10.024, 6.154], [1.153, 3.744, 4.769], [0.408, 5.998, 2.628], [4.229, 1.147, 7.65], [1.441, 0.715, 8.938], [7.106, 8.104, 0.821], [4.538, 8.542, 6.484], [5.856, 1.042, 4.91], [5.583, 0.934, 2.104], [4.035, 7.329, 0.383], [3.479, 9.913, 3.551], [5.849, 4.921, 0.68], [9.902, 4.715, 7.001], [0.696, 0.926, 3.672], [5.488, 2.403, 9.975], [6.255, 9.178, 3.567], [4.884, 10.312, 10.427], [0.152, 3.178, 1.88], [9.039, 3.026, 4.573], [0.965, 8.526, 8.457], [3.642, 9.234, 8.545], [8.109, 2.455, 0.671], [3.916, 4.494, 5.665], [8.429, 4.793, 2.139]]}}, "structure_relaxed_by_dft": {"cubic_cell_side_angstrom": 10.761, "positions_angstrom": {"C": [[8.393, 7.349, 10.375], [10.33, 6.451, 6.592], [2.039, 3.11, 1.495], [3.178, 6.321, 9.698], [5.762, 6.817, 0.413], [7.065, 10.5, 4.521], [1.425, 0.439, 0.124], [5.696, 4.095, 5.323], [9.484, 4.61, 8.951], [7.742, 8.752, 2.551], [4.219, 0.634, 5.806], [7.301, 1.698, 9.966], [3.606, 8.996, 10.465], [7.612, 4.321, 0.595], [9.297, 10.316, 10.391], [0.759, 8.209, 10.444], [9.22, 1.337, 5.483], [7.4, 0.972, 1.701], [10.645, 7.563, 3.554], [5.568, 2.243, 8.093], [4.556, 1.237, 0.556], [10.252, 4.916, 1.545], [1.286, 0.859, 5.498], [2.513, 0.723, 3.091], [3.66, 9.917, 5.487], [1.939, 9.899, 8.078], [2.637, 1.963, 8.387], [10.178, 10.711, 2.613], [0.035, 2.728, 3.662], [5.237, 4.711, 2.418], [0.542, 3.516, 6.586]], "H": [[1.566, 4.359, 8.882], [2.95, 8.521, 3.337], [6.669, 1.83, 5.86], [7.888, 7.481, 7.484], [1.497, 7.802, 7.091], [10.493, 9.667, 2.584], [5.58, 3.25, 7.692], [5.762, 3.155, 5.879], [3.527, 5.748, 4.979], [1.712, 6.379, 1.883], [3.369, 7.066, 1.647], [6.995, 4.83, 7.555], [4.187, 7.199, 5.976], [1.988, 7.224, 5.398], [7.999, 6.162, 2.534], [5.28, 5.719, 2.86], [0.676, 3.48, 10.34], [5.972, 8.706, 6.602], [7.056, 6.371, 5.759], [8.298, 6.752, 4.425], [4.183, 4.422, 2.475], [7.83, 7.701, 9.482], [3.368, 7.039, 8.868], [5.965, 6.939, 10.093], [0.522, 8.404, 3.28], [0.936, 9.042, 5.591], [2.522, 3.482, 2.409], [2.339, 3.777, 0.681], [1.992, 9.224, 1.85], [3.069, 2.364, 9.323], [5.326, 5.933, 8.251], [9.158, 3.561, 9.069], [6.94, 5.608, 9.106], [8.175, 2.594, 7.476], [9.708, 0.791, 4.669], [0.263, 6.54, 7.472], [5.572, 7.968, 4.158]], "N": [[5.496, 1.991, 3.492], [7.967, 0.002, 7.635], [2.842, 3.303, 4.891], [5.001, 10.114, 2.758], [0.883, 5.285, 4.166], [8.707, 4.196, 5.834], [4.666, 10.624, 8.724], [8.994, 8.949, 5.553], [7.918, 3.632, 3.342], [10.622, 0.973, 8.164], [3.482, 4.483, 7.349], [4.996, 4.083, 10.129], [9.846, 2.212, 0.889], [9.96, 8.811, 8.23], [6.446, 9.567, 0.014]], "Si": [[9.191, 7.877, 6.906], [1.914, 9.392, 0.395], [8.901, 8.006, 3.968], [9.44, 10.537, 8.536], [6.137, 3.595, 3.586], [0.011, 4.783, 10.366], [2.704, 1.377, 1.261], [0.641, 6.724, 5.082], [2.908, 1.581, 4.81], [0.007, 1.689, 6.549], [8.144, 5.472, 9.915], [7.138, 4.941, 6.103], [7.316, 1.608, 8.139], [1.315, 6.538, 9.757], [8.244, 10.61, 2.862], [10.41, 0.559, 0.784], [8.256, 10.529, 5.887], [2.024, 3.586, 7.721], [9.786, 8.521, 10.176], [4.25, 5.095, 8.834], [7.575, 0.092, 0.064], [1.871, 10.017, 6.18], [1.124, 3.737, 4.78], [0.492, 6.038, 2.629], [4.219, 1.156, 7.661], [1.437, 0.685, 8.966], [7.101, 8.096, 0.815], [4.498, 8.531, 6.515], [5.849, 1.037, 4.921], [5.576, 0.931, 2.11], [3.977, 7.296, 0.325], [3.456, 9.891, 3.571], [5.842, 4.936, 0.677], [9.902, 4.692, 7.032], [0.686, 0.92, 3.689], [5.485, 2.392, 9.989], [6.233, 9.163, 3.57], [4.882, 10.302, 10.437], [0.163, 3.218, 1.874], [9.052, 3.009, 4.566], [0.957, 8.357, 8.367], [3.606, 9.264, 8.566], [8.114, 2.466, 0.682], [3.913, 4.493, 5.637], [8.47, 4.824, 2.121]]}}, "run_times": ["melt and quenches on learned NEPs in LAMMPS, and an anneal on PET-MAD-S 1.6, 6 runs (122 to 128 atoms): 5,807 to 8,301 s each on 4 vCPUs (AMD EPYC).", "r²SCAN+rVV10 relaxation in VASP, 6 runs (122 to 128 atoms): 295 to 1,820 s each on 16 vCPUs (AMD EPYC, Intel Xeon).", "r²SCAN response to a field in VASP, 4 runs (123 to 128 atoms): 472 to 1,606 s each on 16 vCPUs (AMD EPYC, Intel Xeon).", "r²SCAN+rVV10 force constants in VASP, 4 runs (123 to 128 atoms): 575 to 858 s each on 16 vCPUs (AMD EPYC, Intel Xeon).", "r²SCAN+rVV10 elastic constants in VASP, 6 runs (122 to 128 atoms): 508 to 1,572 s each on 16 vCPUs (AMD EPYC, Intel Xeon).", "HSE06 levels in VASP, 4 runs (123 to 128 atoms): 90 to 171 s each on 16 vCPUs (AMD EPYC, Intel Xeon).", "r²SCAN optical spectrum in VASP, 4 runs (123 to 128 atoms): 294 to 446 s each on 16 vCPUs (AMD EPYC, Intel Xeon)."]}